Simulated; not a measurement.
{"series": "Knocking atoms off bare amorphous HfO₂, then modified (O replaced by 2 F: 3 in the cell, or 2.5 per nm²), along the normal", "what_changes": "the kicked atoms", "about": "These values are gathered from the members' own records, and the series may have further members that aren't given here. A pair of members is compared in the methods that have both. The methods disagree on it if two put it in opposite orders, each by more than any stated margin, and it's otherwise too close to tell if one is within that margin. Signs are counted likewise. A percentage is null where the mean size is within the margin. Agreement between methods doesn't show that they're right.", "quantities": [{"quantity": "the least kick that takes it off, in eV", "methods_and_checks": ["Molecular dynamics in r²SCAN in VASP, on few k-points, with each threshold found to within 3%. Where surfaces are compared, each has one site, chosen for its few bonds to the host, and beside a foreign atom if any is. It needn't be the easiest site. A group's atoms all get the same velocity, and the threshold for a recoil of just one of them could be quite different. A sample was searched again in other functionals. Three thresholds in r²SCAN were checked against electron-beam damage. A threshold's largest part is the energy to free an atom, which was checked by 24 elements' cohesive energies, without zero-point or spin–orbit terms. In r²SCAN those are a mean of 0.36 eV (6%) off, and the differences between elements 0.51 eV (25%), of which 94% have the right sign. The three thresholds meet the marks that were set beforehand, and those differences miss theirs, of 20%. Neither check has a surface of this sort, so it's unchecked."], "members": [{"member": "Hf from atom 81, with 7 bonds to F and O", "note": "HfF₄ leaves. Its own record lists doubts.", "r²SCAN": 14.0}, {"member": "HfF from atom 63, with 4 bonds to F and O", "note": "HfF₃O leaves. Its own record lists doubts.", "r²SCAN": 16.6}, {"member": "HfF from atom 81, with 7 bonds to F, Hf and O", "note": "HfF₄ leaves. Its own record lists doubts.", "r²SCAN": 17.5}, {"member": "HfF₃ from atom 63, with 4 bonds to Hf and O", "note": "Its own record lists doubts.", "r²SCAN": 16.7}]}, {"quantity": "the frozen removal energy, in eV", "methods_and_checks": ["In VASP, on few k-points. The energy to take the kicked atoms far away with every atom frozen, theirs and the slab's, as single points on the r²SCAN structure. The slab and the free atoms are each neutral, and each the lowest that a few starting spins led to. The other methods start from r²SCAN's electronic states, and only rVV10 has long-range dispersion. Nothing relaxes, so it's more than a desorption energy. It can't be measured."], "members": [{"member": "Hf from atom 81, with 7 bonds to F and O", "note": "Its own record lists doubts.", "r²SCAN": 25.68, "r²SCAN+rVV10": 25.98, "PBEsol": 25.43, "RPBE": 23.01, "HSE06": 26.09}, {"member": "HfF from atom 63, with 4 bonds to F and O", "note": "Its own record lists doubts.", "r²SCAN": 19.51, "r²SCAN+rVV10": 19.78, "PBEsol": 19.34, "RPBE": 17.45, "HSE06": 19.74}, {"member": "HfF from atom 81, with 7 bonds to F, Hf and O", "note": "Its own record lists doubts.", "r²SCAN": 21.16, "r²SCAN+rVV10": 21.53, "PBEsol": 20.92, "RPBE": 18.45, "HSE06": 21.01}, {"member": "HfF₃ from atom 63, with 4 bonds to Hf and O", "note": "Its own record lists doubts.", "r²SCAN": 12.74, "r²SCAN+rVV10": 13.12, "PBEsol": 12.32, "RPBE": 10.54, "HSE06": 12.64}], "agreement": {"margin": 0.1, "all methods": {"on_each_member's_sign": {"agree": 4, "disagree": 0}, "on_each_pair's_order": {"agree": 6, "disagree": 0}}, "r²SCAN+rVV10 against r²SCAN": {"on_each_member's_sign": {"agree": 4, "disagree": 0}, "on_each_pair's_order": {"agree": 6, "disagree": 0}, "mean_difference": 0.33, "mean_absolute_difference_as_percent_of_the_mean_size": 1.7, "mean_absolute_difference_in_changes_between_members_as_percent_of_their_mean_size": 1.0}, "PBEsol against r²SCAN": {"on_each_member's_sign": {"agree": 4, "disagree": 0}, "on_each_pair's_order": {"agree": 6, "disagree": 0}, "mean_difference": -0.27, "mean_absolute_difference_as_percent_of_the_mean_size": 1.4, "mean_absolute_difference_in_changes_between_members_as_percent_of_their_mean_size": 1.9}, "RPBE against r²SCAN": {"on_each_member's_sign": {"agree": 4, "disagree": 0}, "on_each_pair's_order": {"agree": 6, "disagree": 0}, "mean_difference": -2.41, "mean_absolute_difference_as_percent_of_the_mean_size": 12.2, "mean_absolute_difference_in_changes_between_members_as_percent_of_their_mean_size": 6.0}, "HSE06 against r²SCAN": {"on_each_member's_sign": {"agree": 4, "disagree": 0}, "on_each_pair's_order": {"agree": 6, "disagree": 0}, "mean_difference": 0.0975, "mean_absolute_difference_as_percent_of_the_mean_size": 1.1, "mean_absolute_difference_in_changes_between_members_as_percent_of_their_mean_size": 5.0}}}]}